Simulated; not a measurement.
{"formula": "La6BiAs3Te2", "space_group": "C2/m", "property": "Bader charges", "method": {"name": "r²SCAN+rVV10, with Bader's analysis of the density", "program": "our DFT code", "known_error": "In our tests on over 100 crystals, our DFT code's and VASP's mean charges of an element differed by 0.01 e in the median, and by about 0.3 e at most, in perchlorates, where our DFT code's match a calculation with all the electrons."}, "notes": ["A Bader charge is not an oxidation state: in a salt it's usually smaller, and in an alloy it also counts how the atoms share the space.", "Our own script averages the atoms' charges, and gives any maximum of the density on a bond between two like atoms of a non-metal or metalloid to those atoms.", "Electrons between the atoms, as in an electride, count as an atom's unless the density has a maximum there.", "The values leave out spin–orbit coupling."], "values": {"mean_charges_e": {"La": 1.6, "Bi": -1.55, "As": -1.78, "Te": -1.35}, "mean_basin_volumes_Å3": {"La": 23.9, "Bi": 44.7, "As": 36.4, "Te": 42.6}}, "structure": {"cell": {"a": 19.631, "b": 4.457, "c": 9.025, "beta": 104.35}, "sites": [["La", "4i", 0.1607, 0, 0.5974], ["La", "4i", 0.1712, 0, 0.0694], ["La", "4i", 0.4951, 0, 0.2608], ["Bi", "2a", 0, 0, 0], ["As", "2c", 0, 0, 0.5], ["As", "4i", 0.3328, 0, 0.1676], ["Te", "4i", 0.3323, 0, 0.6649]], "relaxed_in": "r²SCAN+rVV10", "starting_structure": "a calculated one from the Alexandria database"}, "ground_state": {"method": "r²SCAN+rVV10", "program": "our DFT code", "energy_above_hull_meV_per_atom": 7, "magnetic_order": "none"}, "run_times": {"this_property": ["Our DFT code, r²SCAN+rVV10 single point with Bader charges (12 atoms, 270 k-points): 36 s on 16 vCPUs (AMD EPYC)."]}}